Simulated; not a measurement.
{"formula": "K2CuPt2O6", "space_group": "C2/m", "property": "magnetic ground state among collinear orders", "method": {"name": "r²SCAN+U (U = 3 eV on Cu)", "program": "dft", "known_error": "It can choose the wrong order, or give one to a crystal that really has none, and on three antiferromagnets of divalent Cu in our tests, r²SCAN with a U made the strongest coupling 1.3 to 1.9 times the measured one. Its competing phases and elements may have used any of our builds. Put on one zero, their energies agreed within 0.13 meV per atom in nine of ten, but about one magnetic run in fifty ended in another state."}, "notes": ["The moments are spins alone, and a site's is that within a sphere whose radius is about 0.4 of its atom's shortest bond.", "A label such as O1 counts that element's sites, in the structure's order.", "The values with spin–orbit coupling rest on a further run, with no atom moved and the spins started along c. All the others leave it out.", "In our tests on ten oxides and oxychlorides of divalent Cu, the gap in r²SCAN with a U missed measured ones by 0.4 eV on average, and was from 1.0 too narrow to 0.4 too wide.", "Where Cu is beyond divalent, the gap and the moments can be false: r²SCAN with a U gave both to LaCuO₃, whose films are paramagnetic metals (Wang et al., arXiv:2504.07369, 2025)."], "caution": "Some of these results are doubtful; see the notes after them.", "structure": {"cell": {"a": 5.311, "b": 9.559, "c": 6.248, "beta": 105.86}, "sites": [["K", "4g", 0, 0.1596, 0], ["Cu", "2c", 0, 0, 0.5], ["Pt", "4h", 0, 0.3341, 0.5], ["O", "4i", 0.2776, 0, 0.3416], ["O", "8j", 0.2242, 0.177, 0.6695]], "relaxed_in": "r²SCAN+U (U = 3 eV on Cu)", "starting_structure": "a calculated one from the Alexandria database"}, "values": {"magnetic_order": "ferromagnetic", "kind_of_order_is_decided_in_this_method": false, "net_moment_μB_per_formula_unit": 1.0, "magnetisation_T": 0.076, "site_moments_μB": {"Cu": 0.71, "O1": 0.08}, "with_spin_orbit": {"sizes_of_spin_moments_μB": {"Cu": 0.71}, "net_spin_moment_μB_per_formula_unit": 1.0}, "without_it_on_the_same_k_points": {"sizes_of_spin_moments_μB": {"Cu": 0.71}, "net_spin_moment_μB_per_formula_unit": 1.0}, "list_of_orders": [{"order": "spins opposed in all of the Cu–Cu pairs at 5.31 Å, half at 5.47 Å and none at 6.25 Å", "energy_meV_per_magnetic_atom": -0.2}, {"order": "spins opposed in all of the Cu–Cu pairs at 5.31 Å, half at 5.47 Å and all at 6.25 Å", "energy_meV_per_magnetic_atom": -0.2}, {"order": "spins opposed in none of the Cu–Cu pairs at 5.31 Å, none at 5.47 Å and all at 6.25 Å", "energy_meV_per_magnetic_atom": 0.0}, {"order": "parallel spins", "energy_meV_per_magnetic_atom": 0}]}, "ground_state": {"method": "r²SCAN+U", "program": "dft", "energy_above_hull_meV_per_atom": 0}, "notes_on_the_results": {"notes": ["By their coarse meshes of k-points, the list's energies can be several meV off.", "The lowest orders that were compared lie within 1 meV per magnetic atom of each other, so in this method the crystal would order only below about 10 K, if at all, unless other pairs of spins couple more strongly.", "The magnetic order is undecided, since the lowest states are too close to rank with confidence. One of them has opposed spins and no net moment, and the values are for another.", "No state is clearly lower than this one, of those found from seven collinear starts. The list's distances and energies, per Cu, are from rougher runs with fewer k-points, on the structure relaxed from parallel spins. With the full k-points, and relaxed only where that promised a gain, the best other state lies 0.3 meV per Cu lower. That is so slight that parallel spins are shown by convention. The gap depends on the order: in r²SCAN+U and on the same k-points, another state, with opposed spins and no net moment, has a gap that is 0.12 eV wider. The list leaves out further states, from 0.0 up.", "The electrons with a U may settle in several states, and this is the lowest that a search found in this cell."]}}